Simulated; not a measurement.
{"formula": "Ti20Ge9Sb3", "space_group": "Pm", "property": "plasma frequency and Fermi velocity", "method": {"name": "r²SCAN", "program": "The DFT code and BoltzTraP2 26.3.1", "known_error": "In our tests on 28 metals, its plasma frequencies missed the measured ones by 13% in the median and were mostly too high, most of all in the magnets Fe and FeSn, at 1.7 and 2.6 times the measured."}, "notes": ["BoltzTraP2 interpolated the bands from 808 irreducible k-points. The sums over the Fermi surface are at 300 K, without spin–orbit coupling. The plasma frequency is Drude's, unscreened. All electrons are taken to have one mean free path λ, which isn't calculated. Correlations that make electrons heavier are left out."], "structure": {"cell": {"a": 7.64, "b": 5.251, "c": 13.343, "beta": 90.19}, "sites": [["Ti", "1a", 0, 0, 0], ["Ti", "1a", 0.0041, 0, 0.7426], ["Ti", "1a", 0.1314, 0, 0.3717], ["Ti", "1a", 0.5015, 0, 0.4958], ["Ti", "1a", 0.5029, 0, 0.2415], ["Ti", "1a", 0.6263, 0, 0.8714], ["Ti", "1b", 0.1113, 0.5, 0.8722], ["Ti", "1b", 0.243, 0.5, 0.5032], ["Ti", "1b", 0.2545, 0.5, 0.2386], ["Ti", "1b", 0.6135, 0.5, 0.3648], ["Ti", "1b", 0.7537, 0.5, 0.003], ["Ti", "1b", 0.7618, 0.5, 0.749], ["Ti", "2c", 0.3685, 0.2437, 0.7056], ["Ti", "2c", 0.3695, 0.2467, 0.0421], ["Ti", "2c", 0.8711, 0.2469, 0.1997], ["Ti", "2c", 0.8814, 0.2437, 0.5405], ["Ge", "1a", 0.1787, 0, 0.1786], ["Ge", "1a", 0.184, 0, 0.5649], ["Ge", "1a", 0.2579, 0, 0.8736], ["Ge", "1a", 0.6776, 0, 0.0638], ["Ge", "1a", 0.6814, 0, 0.679], ["Ge", "1a", 0.7624, 0, 0.37], ["Ge", "1b", 0.0689, 0.5, 0.0657], ["Ge", "1b", 0.0706, 0.5, 0.6784], ["Ge", "1b", 0.5695, 0.5, 0.1742], ["Sb", "1b", 0.483, 0.5, 0.8732], ["Sb", "1b", 0.5727, 0.5, 0.5673], ["Sb", "1b", 0.9835, 0.5, 0.3689]], "relaxed_in": "r²SCAN", "starting_structure": "a calculated one from the Materials Project"}, "values": {"plasma_frequency_eV": 2.21, "rms_fermi_velocity_1e5_m_per_s": 2.11, "resistivity_times_mean_free_path_1e-16_ohm_m2": 22.8, "lowest_plasma_frequency_eV": 1.55, "highest_plasma_frequency_eV": 3.07, "resistivity_times_mean_free_path_along_best_axis_1e-16_ohm_m2": 13.1, "resistivity_times_mean_free_path_along_worst_axis_1e-16_ohm_m2": 39.3}, "ground_state": {"method": "r²SCAN", "program": "dft", "energy_above_hull_meV_per_atom": 31, "magnetic_order": "none"}, "notes_on_the_results": {"notes": ["The plasma frequency is 3.07 eV along b, 1.66 at 25° from [10−1] and 1.55 at 6° from [101], with a root mean square of 2.21. On their own k-mesh, these sums have 0.70 states per eV and atom at the Fermi level.", "The resistivity times λ is 13.1 × 10⁻¹⁶ Ω m² along b, 33.6 at 13° from [10−1] and 39.3 at 17° from [101], with a harmonic mean of 22.8."]}, "run_times": {"this_property": ["r²SCAN single point with band energies, 8 runs (32 atoms, 100 k-points): from 50 s (bands at 44 k-points) to 7.3 min (bands at 404 k-points) on 16 vCPUs, summing to 39 min.", "BoltzTraP2, band interpolation and Boltzmann transport, 4 runs (32 atoms, 18 bands): from 3 s (44 irreducible k-points) to 8 s (808 irreducible k-points) on 4 vCPUs (AMD EPYC), summing to 18 s.", "Together these used 10 vCPU-hours."]}}